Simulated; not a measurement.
{"material": "amorphous B₀.₇Ga₀.₃O₁.₂₉N₀.₁₄ on GaAs", "family": "amorphous insulators on silicon, germanium and other cubic channels", "design": {"channel": "GaAs", "host": "B", "guest": "Ga", "share": 0.3, "nitrogen": 0.1}, "what": "one cell of amorphous B₀.₇Ga₀.₃O₁.₂₉N₀.₁₄", "formula": "Ga16B38N8O69", "method": "Quenched from the melt with the learned potential PET-MAD, which also gave the vibrations, and relaxed with its cell in r²SCAN (our DFT code). The gap with vibrations is from one snapshot, so its difference from the gap at rest is noisy. A gap is at Γ. It passes over one filled level for every 20 anions, and up to as many empty ones that are spread over fewer than ten atoms. The optical permittivity is from r²SCAN in VASP.", "check_against_measurements": {"summary": "This method failed its check, against internal photoemission from one group on 12 channels and photoemission from seven groups on silicon. Between channels, a change in the insulator's conduction edge over the channel's valence edge was 0.68 eV off (root mean square), where 0.5 was allowed and predicting no change gives 0.70. A change of insulator was 0.69 eV off for electrons, against 0.64, and 0.87 for holes, against 0.92. Without silica, both were about twice as far off as predicting no change. Against internal photoemission, the conduction edges of insulators other than silica lay 0.5 eV too low on silicon, on average, and 0.5 eV too high on germanium. Barriers for holes were 0.7 eV too high on average, and Al₂O₃'s and HfO₂'s on silicon 0.9 to 2.3 eV too high. Nine of the alloy channels weren't compared, SiGe among them. The channel's gap, which the barrier for electrons subtracts, is unchecked, as are the density, the permittivity and the bonds.", "properties": {}}, "caveats": ["By our own rule, a cell is partly crystallised if its cations' strongest Bragg peak is over half a perfect crystal's. Glassy ones have 0.15 to 0.4 of it, and some lie between.", "The hybrid's gaps of these glasses can miss those of real films by about 2 eV either way. Silica's is 9.9 eV against a measured 8.9 (Afanas'ev and Stesmans, 2000)."], "quench_ps": 15.0, "partly_crystallised": false, "density_g_cm3": 2.709, "optical_permittivity_zz": 2.527, "gap_ev": {"r2scan": 4.112, "hse06": 5.21, "dielectric_dependent_pbe0": 7.379, "dielectric_dependent_pbe0_with_vibrations": 6.905}, "cations": {"B": {"anions_around": 3.0, "median_bond_angstrom": 1.372}, "Ga": {"anions_around": 4.312, "median_bond_angstrom": 1.889}}, "largest_force_left_ev_angstrom": 0.026, "structure_from_learned_potential": {"lattice_angstrom": [[11.919, 0.0, 0.0], [0.0, 11.919, 0.0], [0.0, 0.0, 11.919]], "sites_fractional": [["O", 0.2104, 0.3825, 0.5892], ["O", 0.0932, 0.3915, 0.7444], ["B", 0.3561, 0.6286, 0.7736], ["O", 0.7388, 0.3025, 0.6119], ["O", 0.7537, 0.3166, 0.0785], ["B", 0.4854, 0.648, 0.3945], ["O", 0.3942, 0.3822, 0.2136], ["O", 0.3479, 0.9049, 0.7272], ["O", 0.5444, 0.8947, 0.0417], ["B", 0.5706, 0.8586, 0.5869], ["O", 0.6205, 0.9847, 0.3631], ["B", 0.875, 0.1003, 0.2411], ["O", 0.0667, 0.0546, 0.6001], ["B", 0.7613, 0.7917, 0.6088], ["O", 0.3938, 0.7315, 0.8068], ["B", 0.8427, 0.8241, 0.3627], ["O", 0.6411, 0.03, 0.9377], ["B", 0.12, 0.3668, 0.2123], ["B", 0.2518, 0.3728, 0.4832], ["O", 0.3563, 0.2553, 0.9775], ["B", 0.1892, 0.3415, 0.6917], ["B", 0.0706, 0.0013, 0.7002], ["B", 0.6527, 0.523, 0.8644], ["B", 0.4224, 0.82, 0.7376], ["O", 0.5904, 0.6862, 0.3672], ["O", 0.7176, 0.6019, 0.1612], ["B", 0.302, 0.5173, 0.9486], ["O", 0.8872, 0.2076, 0.986], ["O", 0.7697, 0.0989, 0.2904], ["Ga", 0.0742, 0.5981, 0.227], ["B", 0.6922, 0.3713, 0.5337], ["O", 0.1864, 0.2781, 0.1663], ["O", 0.5016, 0.2499, 0.3217], ["O", 0.3094, 0.4592, 0.4412], ["O", 0.296, 0.5624, 0.846], ["N", 0.2744, 0.9388, 0.5377], ["O", 0.5622, 0.51, 0.9352], ["O", 0.763, 0.3728, 0.2684], ["B", 0.2599, 0.9209, 0.6565], ["B", 0.7783, 0.2456, 0.9931], ["Ga", 0.1563, 0.9802, 0.0383], ["Ga", 0.305, 0.3384, 0.088], ["O", 0.5707, 0.1431, 0.4768], ["Ga", 0.7781, 0.1699, 0.6708], ["O", 0.2496, 0.2609, 0.7416], ["B", 0.3384, 0.0145, 0.9698], ["B", 0.3345, 0.7431, 0.3123], ["N", 0.6592, 0.7865, 0.5397], ["O", 0.9679, 0.3056, 0.5407], ["O", 0.2346, 0.7598, 0.2585], ["O", 0.0226, 0.3761, 0.1343], ["O", 0.3054, 0.9728, 0.071], ["O", 0.8649, 0.4714, 0.7414], ["O", 0.0733, 0.6711, 0.089], ["B", 0.6334, 0.6734, 0.1367], ["Ga", 0.7472, 0.551, 0.659], ["O", 0.3685, 0.5876, 0.6685], ["O", 0.5232, 0.8171, 0.6832], ["O", 0.2154, 0.4473, 0.9833], ["O", 0.5443, 0.9614, 0.5458], ["Ga", 0.9133, 0.3738, 0.2504], ["N", 0.0062, 0.0054, 0.8003], ["Ga", 0.0463, 0.8576, 0.8387], ["O", 0.1263, 0.8333, 0.9724], ["B", 0.7022, 0.3486, 0.1762], ["B", 0.5645, 0.2427, 0.4188], ["Ga", 0.3223, 0.5016, 0.2971], ["O", 0.6483, 0.7839, 0.1688], ["Ga", 0.1589, 0.0074, 0.4532], ["Ga", 0.833, 0.6547, 0.2423], ["N", 0.0831, 0.1347, 0.3956], ["O", 0.3225, 0.744, 0.5594], ["B", 0.8332, 0.9635, 0.5329], ["O", 0.6113, 0.3378, 0.4576], ["O", 0.3684, 0.8313, 0.3844], ["O", 0.8086, 0.8979, 0.6229], ["O", 0.4702, 0.6187, 0.5039], ["O", 0.115, 0.8866, 0.3689], ["O", 0.95, 0.4656, 0.9251], ["O", 0.2303, 0.2768, 0.4211], ["N", 0.8863, 0.8075, 0.2545], ["Ga", 0.2484, 0.2065, 0.8835], ["O", 0.0476, 0.8681, 0.1397], ["B", 0.1399, 0.7845, 0.3288], ["B", 0.6178, 0.8848, 0.1279], ["B", 0.6696, 0.7307, 0.4355], ["B", 0.9016, 0.7153, 0.7304], ["O", 0.2485, 0.0525, 0.903], ["N", 0.3963, 0.6407, 0.3102], ["N", 0.9837, 0.7279, 0.7986], ["O", 0.3871, 0.527, 0.0249], ["O", 0.7224, 0.4818, 0.5286], ["B", 0.5428, 0.9841, 0.9698], ["B", 0.3857, 0.6477, 0.5734], ["N", 0.8117, 0.6972, 0.6599], ["B", 0.6864, 0.0211, 0.2753], ["O", 0.536, 0.6411, 0.0855], ["O", 0.0675, 0.3335, 0.3219], ["B", 0.4986, 0.3309, 0.2404], ["O", 0.7033, 0.216, 0.9117], ["O", 0.0953, 0.2518, 0.9268], ["O", 0.0441, 0.0776, 0.0311], ["B", 0.6745, 0.1132, 0.8658], ["Ga", 0.086, 0.4076, 0.9029], ["O", 0.9327, 0.5377, 0.2579], ["O", 0.8419, 0.0795, 0.5479], ["B", 0.5783, 0.0306, 0.4593], ["O", 0.668, 0.9795, 0.1715], ["O", 0.923, 0.2008, 0.2153], ["Ga", 0.9816, 0.1582, 0.5137], ["O", 0.5863, 0.3599, 0.1758], ["O", 0.7805, 0.7246, 0.3924], ["O", 0.1538, 0.9154, 0.7076], ["Ga", 0.0229, 0.2193, 0.0898], ["O", 0.0752, 0.6927, 0.3468], ["B", 0.0798, 0.7796, 0.0683], ["Ga", 0.9772, 0.1388, 0.8753], ["O", 0.7606, 0.5147, 0.9081], ["Ga", 0.9486, 0.3523, 0.6813], ["O", 0.9333, 0.0047, 0.2181], ["B", 0.5007, 0.5598, 0.0148], ["O", 0.1795, 0.4792, 0.2243], ["O", 0.6314, 0.5408, 0.7559], ["B", 0.8605, 0.4853, 0.86], ["B", 0.9537, 0.8939, 0.2062], ["O", 0.9071, 0.2177, 0.7511], ["O", 0.6848, 0.0899, 0.7558], ["O", 0.4439, 0.0222, 0.9274], ["B", 0.3242, 0.8397, 0.4903], ["O", 0.8533, 0.9175, 0.429], ["B", 0.1279, 0.2447, 0.3806]]}, "structure_after_r2scan": {"lattice_angstrom": [[11.927, 0.023, -0.13], [0.023, 11.497, -0.097], [-0.13, -0.097, 12.262]], "sites_fractional": [["O", 0.214, 0.3646, 0.586], ["O", 0.1035, 0.3959, 0.7401], ["B", 0.366, 0.6113, 0.7631], ["O", 0.7102, 0.3018, 0.6169], ["O", 0.7566, 0.3283, 0.0776], ["B", 0.4897, 0.6423, 0.3967], ["O", 0.3908, 0.3798, 0.2093], ["O", 0.3479, 0.9, 0.7221], ["O", 0.5461, 0.9013, 0.0488], ["B", 0.5706, 0.8548, 0.5862], ["O", 0.6316, 0.9824, 0.3737], ["B", 0.8775, 0.1024, 0.2464], ["O", 0.0617, 0.058, 0.6038], ["B", 0.7653, 0.7934, 0.6107], ["O", 0.3987, 0.7202, 0.7954], ["B", 0.8501, 0.8262, 0.372], ["O", 0.6354, 0.0299, 0.9338], ["B", 0.1161, 0.364, 0.212], ["B", 0.2512, 0.3649, 0.4815], ["O", 0.3502, 0.2512, 0.9822], ["B", 0.1967, 0.336, 0.69], ["B", 0.0679, 0.0037, 0.701], ["B", 0.658, 0.5309, 0.8653], ["B", 0.4243, 0.8131, 0.7301], ["O", 0.5923, 0.6868, 0.3715], ["O", 0.7169, 0.6039, 0.1642], ["B", 0.3123, 0.5135, 0.9412], ["O", 0.8857, 0.2172, 0.9804], ["O", 0.7795, 0.0978, 0.3041], ["Ga", 0.072, 0.5962, 0.2265], ["B", 0.6782, 0.3734, 0.5349], ["O", 0.1789, 0.2709, 0.163], ["O", 0.5037, 0.2467, 0.3109], ["O", 0.3065, 0.4573, 0.4448], ["O", 0.3121, 0.5404, 0.8348], ["N", 0.2632, 0.9294, 0.5406], ["O", 0.5704, 0.5202, 0.9353], ["O", 0.7559, 0.3753, 0.2645], ["B", 0.2562, 0.9166, 0.6564], ["B", 0.7763, 0.2557, 0.9916], ["Ga", 0.1519, 0.9781, 0.0417], ["Ga", 0.2951, 0.3366, 0.0888], ["O", 0.553, 0.1431, 0.4707], ["Ga", 0.7755, 0.1774, 0.6752], ["O", 0.2556, 0.2553, 0.7446], ["B", 0.3335, 0.0098, 0.9744], ["B", 0.3387, 0.7417, 0.3126], ["N", 0.6632, 0.7849, 0.5427], ["O", 0.9557, 0.3174, 0.5441], ["O", 0.2437, 0.7609, 0.2509], ["O", 0.0184, 0.3801, 0.136], ["O", 0.302, 0.9702, 0.0733], ["O", 0.8658, 0.4754, 0.7432], ["O", 0.0651, 0.6615, 0.0895], ["B", 0.6341, 0.6806, 0.1411], ["Ga", 0.744, 0.552, 0.6626], ["O", 0.3764, 0.5693, 0.6599], ["O", 0.5256, 0.8134, 0.6797], ["O", 0.22, 0.4531, 0.9801], ["O", 0.5369, 0.957, 0.5416], ["Ga", 0.9067, 0.3749, 0.2469], ["N", 0.005, 0.0057, 0.7982], ["Ga", 0.0528, 0.8544, 0.8359], ["O", 0.1167, 0.8273, 0.9758], ["B", 0.698, 0.3531, 0.171], ["B", 0.557, 0.2433, 0.4116], ["Ga", 0.3205, 0.4955, 0.3032], ["O", 0.6499, 0.7939, 0.1783], ["Ga", 0.153, 0.0069, 0.4568], ["Ga", 0.8298, 0.6563, 0.2501], ["N", 0.0711, 0.1355, 0.4031], ["O", 0.3259, 0.732, 0.557], ["B", 0.8357, 0.9689, 0.5388], ["O", 0.605, 0.3416, 0.4502], ["O", 0.3649, 0.8301, 0.3906], ["O", 0.8097, 0.904, 0.6257], ["O", 0.4771, 0.6077, 0.5016], ["O", 0.1245, 0.8967, 0.3515], ["O", 0.9579, 0.4714, 0.919], ["O", 0.2276, 0.2719, 0.4116], ["N", 0.8914, 0.8093, 0.2662], ["Ga", 0.2473, 0.2018, 0.8823], ["O", 0.0448, 0.8646, 0.1411], ["B", 0.1506, 0.7884, 0.3187], ["B", 0.6154, 0.8968, 0.137], ["B", 0.6735, 0.7304, 0.4395], ["B", 0.9138, 0.7116, 0.7223], ["O", 0.2418, 0.0437, 0.9077], ["N", 0.4003, 0.6356, 0.3139], ["N", 0.002, 0.7176, 0.7842], ["O", 0.3941, 0.5327, 0.0178], ["O", 0.7138, 0.486, 0.5331], ["B", 0.5397, 0.9865, 0.9727], ["B", 0.3909, 0.6329, 0.5682], ["N", 0.8178, 0.6973, 0.6593], ["B", 0.6896, 0.0261, 0.2875], ["O", 0.5381, 0.6507, 0.0859], ["O", 0.0631, 0.3325, 0.3179], ["B", 0.497, 0.3278, 0.2309], ["O", 0.6967, 0.2226, 0.9166], ["O", 0.0963, 0.253, 0.9192], ["O", 0.0382, 0.077, 0.0279], ["B", 0.6731, 0.1156, 0.8673], ["Ga", 0.0935, 0.4131, 0.895], ["O", 0.9322, 0.5384, 0.265], ["O", 0.837, 0.0889, 0.552], ["B", 0.5734, 0.0277, 0.4596], ["O", 0.6572, 0.9977, 0.1836], ["O", 0.9151, 0.2054, 0.2088], ["Ga", 0.976, 0.1652, 0.5183], ["O", 0.5816, 0.3562, 0.1655], ["O", 0.7832, 0.7256, 0.3964], ["O", 0.1542, 0.9175, 0.7104], ["Ga", 0.014, 0.2211, 0.087], ["O", 0.0895, 0.6936, 0.343], ["B", 0.0727, 0.7734, 0.069], ["Ga", 0.9755, 0.1434, 0.8724], ["O", 0.7669, 0.5193, 0.9071], ["Ga", 0.9573, 0.3607, 0.6834], ["O", 0.9405, 0.0083, 0.221], ["B", 0.5059, 0.5678, 0.0122], ["O", 0.1803, 0.4759, 0.2255], ["O", 0.6334, 0.5499, 0.7602], ["B", 0.8652, 0.4901, 0.8583], ["B", 0.9586, 0.8928, 0.2139], ["O", 0.9069, 0.2266, 0.7511], ["O", 0.6921, 0.0907, 0.762], ["O", 0.4377, 0.0202, 0.9324], ["B", 0.3209, 0.8319, 0.4928], ["O", 0.8665, 0.9195, 0.4408], ["B", 0.1201, 0.2434, 0.3783]]}, "run_times": ["r²SCAN and HSE06 on the channel's crystal in our DFT code (8 atoms): 46 s on 16 vCPUs (Intel Xeon).", "melt, quench and vibrations of the glass with PET-MAD, 6 runs (131 atoms): 2,959 to 3,102 s each on 4 vCPUs (AMD EPYC).", "r²SCAN relaxation of the glass in our DFT code, 6 runs (131 atoms): 230 to 887 s each on 16 vCPUs (AMD EPYC, Intel Xeon).", "levels of the glass in our DFT code, once with HSE06 and twice with dielectric-dependent PBE0, 6 runs (131 atoms): 366 to 806 s each on 16 vCPUs (AMD EPYC, Intel Xeon).", "melt and quench of the insulator on the channel with PET-MAD, 10 runs (267 atoms): 1,077 to 2,590 s each on 16 vCPUs (AMD EPYC).", "r²SCAN relaxation of the stack in our DFT code, 10 runs (267 atoms): 258 to 478 s each on 16 vCPUs (AMD EPYC, Intel Xeon)."]}